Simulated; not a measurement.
{"formula": "UO2(H2AsO4)2·H2O", "space_group": "C2/c", "property": "band gap", "method": {"name": "HSE06, without phonons or spin–orbit coupling, but for the values that name the coupling", "program": "dft"}, "notes": ["The change that spin–orbit coupling makes to the gap is from HSE06 made self-consistent with it.", "Coordinates of k are in the reciprocal axes of the conventional cell."], "structure": {"cell": {"a": 13.091, "b": 8.765, "c": 8.896, "beta": 125.12}, "sites": [["U", "4e", 0, 0.1519, 0.25], ["H", "8f", 0.028, 0.1883, 0.6917], ["H", "8f", 0.0986, 0.399, 0.0815], ["H", "8f", 0.2432, 0.1081, 0.2207], ["As", "8f", 0.1861, 0.4935, 0.94], ["O", "4e", 0, 0.8758, 0.25], ["O", "8f", 0.0541, 0.1546, 0.4853], ["O", "8f", 0.0726, 0.4122, 0.9526], ["O", "8f", 0.1243, 0.364, 0.2859], ["O", "8f", 0.1998, 0.0536, 0.3488], ["O", "8f", 0.2297, 0.3515, 0.8566]], "relaxed_in": "r²SCAN+rVV10", "starting_structure": "a calculated one from the Materials Project"}, "values": {"band_gap_eV": 4.82, "gap_type": "direct", "valence_top_at": "Γ", "conduction_bottom_at": "Γ", "least_direct_gap_eV": 4.82, "band_gap_with_spin_orbit_eV": 4.56, "least_direct_gap_with_spin_orbit_eV": 4.56}, "ground_state": {"method": "r²SCAN+rVV10", "program": "dft", "energy_above_hull_meV_per_atom": 0, "band_gap_eV": 2.87, "band_gap_with_spin_orbit_eV": 2.55, "magnetic_order": "none"}, "notes_on_the_results": {"notes": ["The conduction bands are as low at the zone-boundary point k = (1, 0, 0), to within 0.01 eV.", "A uranyl group also absorbs light from about 2.5 eV (Skrodzki et al., 2018, Sci. Rep. 8, 11629), by an excitation within the group, which a band gap leaves out."]}, "run_times": {"this_property": ["HSE06 single point with band energies, 2 runs (40 atoms): 88 s (12 k-points, bands at 1 k-point) and 4.8 min (3×3×3 k-mesh, bands at 5 k-points) on 16 vCPUs (AMD EPYC).", "HSE06+SOC single point with band energies (40 atoms, 12 k-points, bands at 1 k-point): 7.0 min on 32 vCPUs (AMD EPYC).", "Together these used 5.4 vCPU-hours."]}}